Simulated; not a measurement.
{"formula": "Ir3CuGa4", "space_group": "I4/mmm", "property": "Bader charges", "method": {"name": "r²SCAN, with Bader's analysis of the density", "program": "our DFT code", "known_error": "In our tests on over 100 crystals, our DFT code's and VASP's mean charges of an element differed by 0.01 e in the median, and by about 0.3 e at most, in perchlorates, where our DFT code's match a calculation with all the electrons."}, "notes": ["Sites are numbered by element in the order of the structure's list, and are given only where an element's atoms differ by 0.05 e or more.", "A Bader charge is not an oxidation state: in a salt it's usually smaller, and in an alloy it also counts how the atoms share the space.", "Our own script averages the atoms' charges, and gives any maximum of the density on a bond between two like atoms of a non-metal or metalloid to those atoms.", "Electrons between the atoms, as in an electride, count as an atom's unless the density has a maximum there.", "The values leave out spin–orbit coupling."], "structure": {"cell": {"a": 4.064, "c": 13.402}, "sites": [["Ir", "2a", 0, 0, 0], ["Ir", "4e", 0, 0, 0.2408], ["Cu", "2b", 0, 0, 0.5], ["Ga", "8g", 0, 0.5, 0.126]], "relaxed_in": "r²SCAN", "starting_structure": "a calculated one from the Alexandria database"}, "values": {"mean_charges_e": {"Ir": -0.98, "Cu": 0.05, "Ga": 0.72}, "charges_of_unlike_sites_e": {"Ir1": -1.12, "Ir2": -0.91}, "mean_basin_volumes_Å3": {"Ir": 18.5, "Cu": 12.0, "Ga": 10.8}}, "ground_state": {"method": "r²SCAN", "program": "our DFT code", "energy_above_hull_meV_per_atom": 91, "magnetic_order": "none"}, "run_times": {"this_property": ["Our DFT code, r²SCAN single point with Bader charges (8 atoms, 800 k-points): 28 s on 4 vCPUs (AMD EPYC)."]}}